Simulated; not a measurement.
{"formula": "NaSr2IO6", "space_group": "P2_1/c", "property": "band gap", "method": {"name": "HSE06, without phonons or spin–orbit coupling, but for the values that name the coupling", "program": "dft"}, "notes": ["The change that spin–orbit coupling makes to the gap is from HSE06 made self-consistent with it.", "Coordinates of k are in the reciprocal axes of the conventional cell."], "values": {"band_gap_eV": 4.73, "gap_type": "indirect", "valence_top_at": "zone-boundary point k = (0.5, 0.5, −0.5)", "conduction_bottom_at": "Γ", "least_direct_gap_eV": 4.84, "least_direct_gap_at": "Γ", "band_gap_with_spin_orbit_eV": 4.74, "least_direct_gap_with_spin_orbit_eV": 4.84}, "structure": {"cell": {"a": 5.753, "b": 5.814, "c": 9.958, "beta": 125.25}, "sites": [["Na", "2a", 0, 0, 0], ["Sr", "4e", 0.2567, 0.0376, 0.7492], ["I", "2d", 0.5, 0, 0.5], ["O", "4e", 0.203, 0.0211, 0.2752], ["O", "4e", 0.274, 0.6891, 0.0348], ["O", "4e", 0.3568, 0.2386, 0.0413]], "relaxed_in": "r²SCAN", "starting_structure": "a calculated one from the Materials Project"}, "ground_state": {"method": "r²SCAN", "program": "dft", "energy_above_hull_meV_per_atom": 0, "band_gap_eV": 3.59, "band_gap_with_spin_orbit_eV": 3.6, "magnetic_order": "none"}, "notes_on_the_results": {"notes": ["The remaining notes are on the crystal's structure and ground state.", "An estimate puts this formula's other structure higher. It rests on a stored DFT result in the DFT code's r²SCAN+rVV10, shifted by a fit to the scale of the DFT code's r²SCAN. Only the shift depends on a structure that a learned potential relaxed."], "on_the_method": {"known_error": "In our tests on crystals other than halides to which it gave 4 to 6 eV, HSE06 missed 14 measured band gaps by 0.4 eV on average, nearly always too narrow, and 28 edges of absorption by as much, either way."}}, "run_times": {"this_property": ["HSE06 single point with band energies, 2 runs (20 atoms): 16 s (18 k-points, bands at 1 k-point) and 23 s (24 k-points, bands at 4 k-points) on 16 vCPUs (AMD EPYC).", "HSE06+SOC single point with band energies (20 atoms, 18 k-points, bands at 1 k-point): 80 s on 32 vCPUs (AMD EPYC).", "Together these used 53 vCPU-minutes."]}}